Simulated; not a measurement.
{"formula": "CuAuAl2Te4", "space_group": "Pmn2_1", "property": "band gap", "method": {"name": "HSE06, without phonons or spin–orbit coupling, but for the values that name the coupling", "program": "dft", "known_error": "In our tests on 80 compounds of Cu or Ag, HSE06 missed the measured gap by 0.35 eV on average, and was usually too narrow."}, "notes": ["The change that spin–orbit coupling makes to the gap is from HSE06 made self-consistent with it."], "values": {"band_gap_eV": 1.45, "gap_type": "direct", "valence_top_at": "Γ", "conduction_bottom_at": "Γ", "least_direct_gap_eV": 1.45, "band_gap_with_spin_orbit_eV": 1.3, "least_direct_gap_with_spin_orbit_eV": 1.3}, "structure": {"cell": {"a": 8.511, "b": 7.453, "c": 7.118}, "sites": [["Cu", "2a", 0, 0.1782, 0], ["Au", "2a", 0, 0.8231, 0.4884], ["Al", "4b", 0.2493, 0.3393, 0.5106], ["Te", "2a", 0, 0.1682, 0.6412], ["Te", "2a", 0, 0.8488, 0.1133], ["Te", "4b", 0.24, 0.3331, 0.14]], "relaxed_in": "r²SCAN+rVV10", "starting_structure": "a calculated one from the Alexandria database"}, "ground_state": {"method": "r²SCAN+rVV10", "program": "dft", "energy_above_hull_meV_per_atom": 35, "band_gap_eV": 1.01, "band_gap_with_spin_orbit_eV": 0.9, "magnetic_order": "none"}, "run_times": {"this_property": ["HSE06 single point with band energies (16 atoms, 36 k-points, bands at 5 k-points): 61 s on 16 vCPUs (AMD EPYC).", "HSE06 single point (16 atoms, 8 k-points): 17 s on 16 vCPUs (Intel Xeon).", "HSE06+SOC single point (16 atoms, 8 k-points): 91 s on 16 vCPUs (AMD EPYC).", "Together these used 45 vCPU-minutes."]}}